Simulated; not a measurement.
{"formula": "Tl2InAt3", "space_group": "Immm", "property": "spin–orbit splittings at the band edges", "method": {"name": "r²SCAN with spin–orbit coupling", "program": "dft", "known_error": "In our tests on 11 semiconductors with no atom heavier than tellurium, r²SCAN's split-off energies were typically 5% under the measured ones (in Carrier and Wei, arXiv:cond-mat/0403409), while its gaps are usually too narrow, and its spin splittings have had only one test against measurement (Sakano et al., arXiv:1205.3005)."}, "notes": ["The bands, and so the gap, were made self-consistent with spin–orbit coupling, with no atom moved.", "The crystal has an inversion, which with time reversal keeps every level twofold, so no band's spins are split.", "Coordinates of k are in the reciprocal axes of the conventional cell.", "The remaining notes are on the crystal's structure and ground state.", "Nearly all the compounds of At from which the hull is built are copies of like elements' compounds, so a missing competing phase is likelier than usual.", "Spin–orbit coupling, left out unless a result names it, is strong in At. In our r²SCAN tests it raised four astatides' formation energies by 0.2 eV per At atom, lowered KAtF₄'s by as much, and narrowed the astatides' gaps by up to 0.9 eV.", "The ground state's two gaps alone don't show whether spin–orbit coupling has inverted the bands.", "The gap in r²SCAN+rVV10 is typically 20 to 30% too narrow, by our tests.", "With spin–orbit coupling a gap in r²SCAN+rVV10 is usually too narrow, unless the bands are inverted, so it needn't be nearer the real one than the gap without."], "caution": "Some of these results are doubtful; see the notes after them.", "structure": {"cell": {"a": 4.974, "b": 7.031, "c": 14.908}, "sites": [["Tl", "4i", 0, 0, 0.3323], ["In", "2a", 0, 0, 0], ["At", "2d", 0.5, 0, 0.5], ["At", "4j", 0.5, 0, 0.1646]], "relaxed_in": "r²SCAN+rVV10", "starting_structure": "a guess, made by putting other elements into another crystal's structure, with its cell estimated from like compounds, by learned potentials and a fit to DFT's volumes"}, "values": {"r²SCAN_gap_without_the_coupling_eV": 1.36, "r²SCAN_gap_with_the_coupling_eV": 0.92, "valence_top_at": "zone-boundary point k = (0.5, 0.5, 0)", "conduction_bottom_at": "zone-boundary point k = (0, 0.5, 0.5)", "valence_spin_splitting_meV": 0, "valence_spin_splitting_coefficient_α_eV_Å": 0, "conduction_spin_splitting_meV": 0, "conduction_spin_splitting_coefficient_α_eV_Å": 0}, "ground_state": {"method": "r²SCAN+rVV10", "program": "dft", "energy_above_hull_meV_per_atom": 29, "magnetic_order": "none"}, "notes_on_the_results": {"notes": ["In so narrow a gap the coupling may have inverted the bands, which this calculation doesn't check.", "Without the coupling, neither edge is a threefold level that lies clear of the other bands, so no split-off energy is given."]}, "run_times": {"this_property": ["r²SCAN single point, 2 runs (6 atoms): 11 s (48 k-points) and 22 s (144 k-points) on 4 vCPUs (Intel Xeon).", "r²SCAN single point with band energies, 2 runs (6 atoms, 48 k-points): 11 s (bands at 10 k-points) and 19 s (bands at 44 k-points) on 4 vCPUs (Intel Xeon).", "r²SCAN+SOC single point with band energies (6 atoms, 48 k-points, with a search for the band edges over many further k-points): 2.0 min on 16 vCPUs (Intel Xeon).", "Together these used 36 vCPU-minutes."]}}